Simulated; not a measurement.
{"material": "amorphous B₀.₉Pr₀.₁O₁.₅ on GaN", "family": "amorphous insulators on GaN and silicon carbide", "design": {"channel": "GaN", "host": "B", "guest": "Pr", "share": 0.1, "nitrogen": 0}, "what": "one periodic stack of amorphous B₀.₉Pr₀.₁O₁.₅ and GaN(0001), with two interfaces", "formula": "Ga120Pr5B47H18N120O87", "method": "Quenched from the melt with the learned potential PET-MAD, and partly relaxed in r²SCAN (our DFT code) with the channel's inner planes held. The barriers use this stack's line-up, HSE06 edges for the channel, and dielectric-dependent PBE0 edges for the vibrating glass. The channel is two mirrored halves, whose backs are capped with hydrogen and face each other across a gap.", "check_against_measurements": {"summary": "Barriers for holes were compared with 18 photoemission values from three groups, mostly of simple oxides on GaN. A change of insulator within one group's values was 0.63 eV off, against 1.03 eV for predicting no change, but among the metal oxides alone it was hardly better than predicting no change. Barriers for electrons failed the same check (1.6 eV off, no better than no change), and oxynitrides, the interface's own dipole and the other properties are unchecked.", "properties": {"barrier for holes": {"bar": "missed, with an error in a change of 0.63 eV, where 0.5 was allowed and predicting no change gives 1.03", "least_change_taken_as_resolved": "0.65 eV"}}, "failed": {"barrier for electrons": "an error in a change of 1.63 eV, against a bar of 0.50 and 1.60 for predicting no change"}}, "known_limit": "Against 12 measured cases on GaN and SiC, ten of this method's conduction edges were within about 0.8 eV, as often high as low. MgO's was about 3 eV too low, and that of an oxide of Al and Ti 1.5 eV too high. So a change in the barrier for electrons between insulators was no better than predicting none. Where our DFT code holds a lanthanide's 4f shell in the core, it uses pslibrary's PAW files with an added f projector. That projector was set by agreement with VASP, so a repeat in VASP isn't wholly independent.", "caveats": ["The learned potential treated Pr as La. DFT has Pr with its 4f shell in the core, so the edges leave out any 4f levels.", "By our own rule, a cell is partly crystallised if its cations' strongest Bragg peak is over half a perfect crystal's. Glassy ones have 0.15 to 0.4 of it, and some lie between.", "The hybrid's gaps of these glasses can miss those of real films by about 2 eV either way. Silica's is 9.9 eV against a measured 8.9 (Afanas'ev and Stesmans, 2000), and MgO's barriers on GaN are 2.3 eV for holes and 0.1 for electrons, against a measured 1.2 and 2.8 (Supardan and colleagues, 2019)."], "quench_ps": 13.8, "partly_crystallised": false, "strongest_bragg_peak_of_the_cations": 0.13, "barriers_ev": {"electrons": 4.651, "holes": 1.283}, "r2scan_gap_at_one_k_point_ev": 0.877, "largest_force_left_ev_angstrom": 0.223, "structure_from_learned_potential": {"lattice_angstrom": [[9.567, 5.524, 0.0], [-9.567, 5.524, 0.0], [0.0, 0.0, 47.65]], "sites_fractional": [["Ga", 0.9972, 0.5013, 0.5861], ["Ga", 0.1671, 0.83, 0.5866], ["Ga", 0.9959, 0.9969, 0.5892], ["Ga", 0.1595, 0.3289, 0.5887], ["Ga", 0.3202, 0.6553, 0.5882], ["Ga", 0.3293, 0.1636, 0.5887], ["Ga", 0.5002, 0.5061, 0.5882], ["Ga", 0.6657, 0.8324, 0.5852], ["Ga", 0.4923, 0.9938, 0.5889], ["Ga", 0.6747, 0.3383, 0.5905], ["Ga", 0.8326, 0.6664, 0.5869], ["Ga", 0.8342, 0.1666, 0.5887], ["N", 0.1629, 0.6646, 0.5729], ["N", 0.331, 0.9994, 0.5745], ["N", 0.162, 0.163, 0.5758], ["N", 0.3281, 0.4931, 0.5752], ["N", 0.4932, 0.8252, 0.5761], ["N", 0.5019, 0.3354, 0.5784], ["N", 0.6657, 0.6659, 0.5735], ["N", 0.8309, 1.0, 0.5744], ["N", 0.6627, 0.1639, 0.5775], ["N", 0.8317, 0.5014, 0.5739], ["N", 0.002, 0.8334, 0.5751], ["N", 0.9973, 0.335, 0.5745], ["Ga", 0.1663, 0.6664, 0.533], ["Ga", 0.333, 1.0, 0.5339], ["Ga", 0.1658, 0.1659, 0.5346], ["Ga", 0.3324, 0.4989, 0.5343], ["Ga", 0.4985, 0.832, 0.5343], ["Ga", 0.5008, 0.3338, 0.5353], ["Ga", 0.6665, 0.6661, 0.5332], ["Ga", 0.8338, 0.0007, 0.5338], ["Ga", 0.6663, 0.1666, 0.5352], ["Ga", 0.833, 0.5002, 0.5335], ["Ga", 0.0006, 0.8337, 0.5341], ["Ga", 0.0, 0.3337, 0.5339], ["N", 0.0, 0.5, 0.5209], ["N", 0.1667, 0.8333, 0.5209], ["N", 0.0, 0.0, 0.5209], ["N", 0.1667, 0.3333, 0.5209], ["N", 0.3333, 0.6667, 0.5209], ["N", 0.3333, 0.1667, 0.5209], ["N", 0.5, 0.5, 0.5209], ["N", 0.6667, 0.8333, 0.5209], ["N", 0.5, 0.0, 0.5209], ["N", 0.6667, 0.3333, 0.5209], ["N", 0.8333, 0.6667, 0.5209], ["N", 0.8333, 0.1667, 0.5209], ["Ga", 0.0, 0.5, 0.4798], ["Ga", 0.1667, 0.8333, 0.4798], ["Ga", 0.0, 0.0, 0.4798], ["Ga", 0.1667, 0.3333, 0.4798], ["Ga", 0.3333, 0.6667, 0.4798], ["Ga", 0.3333, 0.1667, 0.4798], ["Ga", 0.5, 0.5, 0.4798], ["Ga", 0.6667, 0.8333, 0.4798], ["Ga", 0.5, 0.0, 0.4798], ["Ga", 0.6667, 0.3333, 0.4798], ["Ga", 0.8333, 0.6667, 0.4798], ["Ga", 0.8333, 0.1667, 0.4798], ["N", 0.1667, 0.6667, 0.4664], ["N", 0.3333, 1.0, 0.4664], ["N", 0.1667, 0.1667, 0.4664], ["N", 0.3333, 0.5, 0.4664], ["N", 0.5, 0.8333, 0.4664], ["N", 0.5, 0.3333, 0.4664], ["N", 0.6667, 0.6667, 0.4664], ["N", 0.8333, 1.0, 0.4664], ["N", 0.6667, 0.1667, 0.4664], ["N", 0.8333, 0.5, 0.4664], ["N", 0.0, 0.8333, 0.4664], ["N", 1.0, 0.3333, 0.4664], ["Ga", 0.1667, 0.6667, 0.4253], ["Ga", 0.3333, 1.0, 0.4253], ["Ga", 0.1667, 0.1667, 0.4253], ["Ga", 0.3333, 0.5, 0.4253], ["Ga", 0.5, 0.8333, 0.4253], ["Ga", 0.5, 0.3333, 0.4253], ["Ga", 0.6667, 0.6667, 0.4253], ["Ga", 0.8333, 1.0, 0.4253], ["Ga", 0.6667, 0.1667, 0.4253], ["Ga", 0.8333, 0.5, 0.4253], ["Ga", 0.0, 0.8333, 0.4253], ["Ga", 1.0, 0.3333, 0.4253], ["N", 0.0, 0.5, 0.4119], ["N", 0.1667, 0.8333, 0.4119], ["N", 0.0, 0.0, 0.4119], ["N", 0.1667, 0.3333, 0.4119], ["N", 0.3333, 0.6667, 0.4119], ["N", 0.3333, 0.1667, 0.4119], ["N", 0.5, 0.5, 0.4119], ["N", 0.6667, 0.8333, 0.4119], ["N", 0.5, 0.0, 0.4119], ["N", 0.6667, 0.3333, 0.4119], ["N", 0.8333, 0.6667, 0.4119], ["N", 0.8333, 0.1667, 0.4119], ["Ga", 0.0, 0.5, 0.3708], ["Ga", 0.1667, 0.8333, 0.3708], ["Ga", 0.0, 0.0, 0.3708], ["Ga", 0.1667, 0.3333, 0.3708], ["Ga", 0.3333, 0.6667, 0.3708], ["Ga", 0.3333, 0.1667, 0.3708], ["Ga", 0.5, 0.5, 0.3708], ["Ga", 0.6667, 0.8333, 0.3708], ["Ga", 0.5, 0.0, 0.3708], ["Ga", 0.6667, 0.3333, 0.3708], ["Ga", 0.8333, 0.6667, 0.3708], ["Ga", 0.8333, 0.1667, 0.3708], ["N", 0.1667, 0.6667, 0.3574], ["N", 0.3333, 1.0, 0.3574], ["N", 0.1667, 0.1667, 0.3574], ["N", 0.3333, 0.5, 0.3574], ["N", 0.5, 0.8333, 0.3574], ["N", 0.5, 0.3333, 0.3574], ["N", 0.6667, 0.6667, 0.3574], ["N", 0.8333, 1.0, 0.3574], ["N", 0.6667, 0.1667, 0.3574], ["N", 0.8333, 0.5, 0.3574], ["N", 0.0, 0.8333, 0.3574], ["N", 1.0, 0.3333, 0.3574], ["H", 0.3333, 1.0, 0.336], ["H", 0.1667, 0.1667, 0.336], ["H", 0.3333, 0.5, 0.336], ["H", 0.5, 0.8333, 0.336], ["H", 0.6667, 0.6667, 0.336], ["H", 0.6667, 0.1667, 0.336], ["H", 0.8333, 0.5, 0.336], ["H", 0.0, 0.8333, 0.336], ["H", 1.0, 0.3333, 0.336], ["Ga", 0.0037, 0.4986, 0.9981], ["Ga", 0.1611, 0.83, 0.0002], ["Ga", 0.9997, 0.9965, 0.0076], ["Ga", 0.1673, 0.3323, 0.9995], ["Ga", 0.3335, 0.6641, 0.9982], ["Ga", 0.3345, 0.1591, 0.9994], ["Ga", 0.4995, 0.4896, 0.0002], ["Ga", 0.6644, 0.8325, 0.0026], ["Ga", 0.4944, 0.9959, 0.9997], ["Ga", 0.666, 0.3305, 0.9996], ["Ga", 0.831, 0.6678, 0.9994], ["Ga", 0.8313, 0.1589, 0.9983], ["N", 0.1686, 0.6656, 0.0129], ["N", 0.3274, 0.9928, 0.0143], ["N", 0.1688, 0.1646, 0.013], ["N", 0.3352, 0.498, 0.0126], ["N", 0.4971, 0.8318, 0.0136], ["N", 0.4977, 0.3257, 0.0143], ["N", 0.6626, 0.6621, 0.013], ["N", 0.8336, 0.9978, 0.0151], ["N", 0.6668, 0.1632, 0.0123], ["N", 0.8355, 0.5, 0.0118], ["N", 0.9956, 0.829, 0.0156], ["N", 0.9973, 0.3278, 0.012], ["Ga", 0.1674, 0.6665, 0.0538], ["Ga", 0.3325, 0.999, 0.0546], ["Ga", 0.1693, 0.1684, 0.0549], ["Ga", 0.3342, 0.5007, 0.0539], ["Ga", 0.4984, 0.8331, 0.0544], ["Ga", 0.4999, 0.3323, 0.0547], ["Ga", 0.6664, 0.6656, 0.0544], ["Ga", 0.8323, 0.0005, 0.0558], ["Ga", 0.6666, 0.1662, 0.0537], ["Ga", 0.8342, 0.4999, 0.0535], ["Ga", 0.9997, 0.8312, 0.0559], ["Ga", 0.9993, 0.3327, 0.0536], ["N", 0.0, 0.5, 0.0679], ["N", 0.1667, 0.8333, 0.0679], ["N", 0.0, 0.0, 0.0679], ["N", 0.1667, 0.3333, 0.0679], ["N", 0.3333, 0.6667, 0.0679], ["N", 0.3333, 0.1667, 0.0679], ["N", 0.5, 0.5, 0.0679], ["N", 0.6667, 0.8333, 0.0679], ["N", 0.5, 0.0, 0.0679], ["N", 0.6667, 0.3333, 0.0679], ["N", 0.8333, 0.6667, 0.0679], ["N", 0.8333, 0.1667, 0.0679], ["Ga", 0.0, 0.5, 0.109], ["Ga", 0.1667, 0.8333, 0.109], ["Ga", 0.0, 0.0, 0.109], ["Ga", 0.1667, 0.3333, 0.109], ["Ga", 0.3333, 0.6667, 0.109], ["Ga", 0.3333, 0.1667, 0.109], ["Ga", 0.5, 0.5, 0.109], ["Ga", 0.6667, 0.8333, 0.109], ["Ga", 0.5, 0.0, 0.109], ["Ga", 0.6667, 0.3333, 0.109], ["Ga", 0.8333, 0.6667, 0.109], ["Ga", 0.8333, 0.1667, 0.109], ["N", 0.1667, 0.6667, 0.1224], ["N", 0.3333, 1.0, 0.1224], ["N", 0.1667, 0.1667, 0.1224], ["N", 0.3333, 0.5, 0.1224], ["N", 0.5, 0.8333, 0.1224], ["N", 0.5, 0.3333, 0.1224], ["N", 0.6667, 0.6667, 0.1224], ["N", 0.8333, 1.0, 0.1224], ["N", 0.6667, 0.1667, 0.1224], ["N", 0.8333, 0.5, 0.1224], ["N", 0.0, 0.8333, 0.1224], ["N", 1.0, 0.3333, 0.1224], ["Ga", 0.1667, 0.6667, 0.1635], ["Ga", 0.3333, 1.0, 0.1635], ["Ga", 0.1667, 0.1667, 0.1635], ["Ga", 0.3333, 0.5, 0.1635], ["Ga", 0.5, 0.8333, 0.1635], ["Ga", 0.5, 0.3333, 0.1635], ["Ga", 0.6667, 0.6667, 0.1635], ["Ga", 0.8333, 1.0, 0.1635], ["Ga", 0.6667, 0.1667, 0.1635], ["Ga", 0.8333, 0.5, 0.1635], ["Ga", 0.0, 0.8333, 0.1635], ["Ga", 1.0, 0.3333, 0.1635], ["N", 0.0, 0.5, 0.1769], ["N", 0.1667, 0.8333, 0.1769], ["N", 0.0, 0.0, 0.1769], ["N", 0.1667, 0.3333, 0.1769], ["N", 0.3333, 0.6667, 0.1769], ["N", 0.3333, 0.1667, 0.1769], ["N", 0.5, 0.5, 0.1769], ["N", 0.6667, 0.8333, 0.1769], ["N", 0.5, 0.0, 0.1769], ["N", 0.6667, 0.3333, 0.1769], ["N", 0.8333, 0.6667, 0.1769], ["N", 0.8333, 0.1667, 0.1769], ["Ga", 0.0, 0.5, 0.218], ["Ga", 0.1667, 0.8333, 0.218], ["Ga", 0.0, 0.0, 0.218], ["Ga", 0.1667, 0.3333, 0.218], ["Ga", 0.3333, 0.6667, 0.218], ["Ga", 0.3333, 0.1667, 0.218], ["Ga", 0.5, 0.5, 0.218], ["Ga", 0.6667, 0.8333, 0.218], ["Ga", 0.5, 0.0, 0.218], ["Ga", 0.6667, 0.3333, 0.218], ["Ga", 0.8333, 0.6667, 0.218], ["Ga", 0.8333, 0.1667, 0.218], ["N", 0.1667, 0.6667, 0.2315], ["N", 0.3333, 1.0, 0.2315], ["N", 0.1667, 0.1667, 0.2315], ["N", 0.3333, 0.5, 0.2315], ["N", 0.5, 0.8333, 0.2315], ["N", 0.5, 0.3333, 0.2315], ["N", 0.6667, 0.6667, 0.2315], ["N", 0.8333, 1.0, 0.2315], ["N", 0.6667, 0.1667, 0.2315], ["N", 0.8333, 0.5, 0.2315], ["N", 0.0, 0.8333, 0.2315], ["N", 1.0, 0.3333, 0.2315], ["H", 0.3333, 1.0, 0.2529], ["H", 0.1667, 0.1667, 0.2529], ["H", 0.3333, 0.5, 0.2529], ["H", 0.5, 0.8333, 0.2529], ["H", 0.6667, 0.6667, 0.2529], ["H", 0.6667, 0.1667, 0.2529], ["H", 0.8333, 0.5, 0.2529], ["H", 0.0, 0.8333, 0.2529], ["H", 1.0, 0.3333, 0.2529], ["O", 0.8525, 0.7064, 0.9613], ["O", 0.6229, 0.1034, 0.722], ["O", 0.0044, 0.3053, 0.666], ["O", 0.9356, 0.9442, 0.6256], ["B", 0.6479, 0.7319, 0.7991], ["O", 0.8705, 0.1834, 0.626], ["B", 0.3268, 0.8839, 0.6392], ["O", 0.4507, 0.7681, 0.9158], ["O", 0.9383, 0.8886, 0.826], ["O", 0.3828, 0.3061, 0.6619], ["O", 0.295, 0.7593, 0.8594], ["O", 0.5076, 0.2159, 0.878], ["B", 0.9908, 0.8321, 0.8462], ["B", 0.5315, 0.7463, 0.733], ["O", 0.0637, 0.5104, 0.9619], ["B", 0.2006, 0.7667, 0.6791], ["O", 0.3107, 0.8839, 0.6676], ["B", 0.1999, 0.6493, 0.8466], ["O", 0.7161, 0.6838, 0.8941], ["O", 0.4915, 0.5653, 0.6252], ["O", 0.2117, 0.6713, 0.9268], ["O", 0.6826, 0.8579, 0.9646], ["O", 0.8275, 0.1109, 0.961], ["Pr", 0.7882, 0.5581, 0.7592], ["B", 0.0704, 0.9299, 0.8138], ["O", 0.8935, 0.9454, 0.718], ["O", 0.4648, 0.996, 0.9618], ["B", 0.3436, 0.704, 0.935], ["O", 0.4677, 0.736, 0.707], ["O", 0.096, 0.3549, 0.7102], ["B", 0.0898, 0.8538, 0.713], ["B", 0.2549, 0.3576, 0.8978], ["O", 0.7576, 0.1748, 0.7643], ["O", 0.9838, 0.1081, 0.7907], ["B", 0.009, 0.018, 0.7014], ["B", 0.7671, 0.9811, 0.9503], ["O", 0.1354, 0.7685, 0.7026], ["O", 0.5458, 0.2842, 0.8307], ["O", 0.048, 0.8258, 0.7409], ["O", 0.9819, 0.6314, 0.9333], ["O", 0.685, 0.8072, 0.6264], ["O", 0.6689, 0.8449, 0.7363], ["O", 0.1166, 0.518, 0.8611], ["O", 0.2351, 0.4869, 0.7471], ["O", 0.2936, 0.3558, 0.8716], ["B", 0.6064, 0.2615, 0.672], ["B", 0.1462, 0.6397, 0.6356], ["O", 0.1577, 0.6351, 0.8187], ["O", 0.0903, 0.956, 0.6973], ["B", 0.5308, 0.3099, 0.8024], ["O", 0.4093, 0.4247, 0.7603], ["O", 0.9077, 0.312, 0.8392], ["O", 0.5335, 0.3486, 0.9204], ["O", 0.3073, 0.132, 0.6264], ["B", 0.3338, 0.2941, 0.7728], ["Pr", 0.5839, 0.6623, 0.9306], ["B", 0.5828, 0.8294, 0.8212], ["O", 0.0435, 0.1402, 0.6893], ["O", 0.7423, 0.391, 0.6271], ["O", 0.4667, 0.656, 0.7538], ["O", 0.1299, 0.0041, 0.7909], ["B", 0.6356, 0.0932, 0.7508], ["B", 0.9877, 0.2352, 0.6934], ["O", 0.4947, 0.1742, 0.6565], ["O", 0.4957, 0.7183, 0.659], ["B", 0.0869, 0.6034, 0.9411], ["B", 0.4893, 0.405, 0.6791], ["B", 0.5574, 0.7755, 0.6846], ["B", 0.4226, 0.0796, 0.95], ["B", 0.8624, 0.3015, 0.7532], ["O", 0.3144, 0.1784, 0.8494], ["O", 0.6925, 0.879, 0.8007], ["O", 0.8356, 0.9188, 0.8767], ["B", 0.1468, 0.8258, 0.7584], ["O", 0.1263, 0.3053, 0.6269], ["O", 0.4474, 0.9468, 0.6257], ["O", 0.6471, 0.3301, 0.9613], ["O", 0.3564, 0.1433, 0.9616], ["O", 0.7286, 0.0545, 0.8854], ["B", 0.5597, 0.6926, 0.6368], ["O", 0.5315, 0.6858, 0.8179], ["O", 0.5237, 0.9949, 0.7659], ["O", 0.3403, 0.8215, 0.7926], ["O", 0.787, 0.9474, 0.9233], ["O", 0.1066, 0.82, 0.9637], ["O", 0.9941, 0.5432, 0.626], ["B", 0.994, 0.2558, 0.639], ["B", 0.1055, 0.3828, 0.7387], ["B", 0.3654, 0.5163, 0.7537], ["O", 0.7077, 0.2383, 0.6806], ["O", 0.4496, 0.1009, 0.9204], ["O", 0.8354, 0.3929, 0.7405], ["B", 0.7316, 0.1751, 0.7033], ["O", 0.0946, 0.17, 0.8478], ["O", 0.3932, 0.2549, 0.7929], ["B", 0.5677, 0.3757, 0.9492], ["O", 0.6391, 0.374, 0.7854], ["O", 0.1009, 0.7267, 0.7794], ["O", 0.2859, 0.9128, 0.7528], ["O", 0.3767, 0.6689, 0.9606], ["B", 0.386, 0.9132, 0.7702], ["O", 0.2366, 0.5957, 0.6237], ["O", 0.8614, 0.5338, 0.6669], ["O", 0.5771, 0.9157, 0.8394], ["O", 0.4719, 0.5004, 0.6909], ["O", 0.6984, 0.8571, 0.6867], ["O", 0.1907, 0.319, 0.9625], ["O", 0.1977, 0.2112, 0.765], ["B", 0.0105, 0.4128, 0.8498], ["B", 0.8249, 0.8162, 0.6278], ["B", 0.2018, 0.7299, 0.7979], ["O", 0.8504, 0.1694, 0.7052], ["B", 0.9794, 0.7228, 0.9525], ["O", 0.7772, 0.5909, 0.7091], ["B", 0.0966, 0.1088, 0.7825], ["O", 0.1397, 0.2574, 0.9128], ["O", 0.1161, 0.8636, 0.8328], ["O", 0.6156, 0.3928, 0.68], ["B", 0.4549, 0.2327, 0.8523], ["B", 0.8231, 0.787, 0.8813], ["O", 0.1942, 0.7912, 0.6252], ["O", 0.9983, 0.3294, 0.7566], ["Pr", 0.8655, 0.0748, 0.8311], ["O", 0.9305, 0.7693, 0.8699], ["B", 0.7669, 0.5198, 0.6871], ["B", 0.8592, 0.4873, 0.6403], ["Pr", 0.4792, 0.9377, 0.8812], ["B", 0.2251, 0.2289, 0.8557], ["B", 0.3906, 0.2001, 0.6479], ["B", 0.7566, 0.8888, 0.7138], ["O", 0.5307, 0.467, 0.9618], ["O", 0.7048, 0.6699, 0.7861], ["O", 0.3277, 0.453, 0.9199], ["O", 0.155, 0.6397, 0.6657], ["B", 0.7847, 0.9825, 0.8955], ["Pr", 0.261, 0.4681, 0.6682], ["B", 0.213, 0.3417, 0.9358], ["B", 0.4958, 0.2262, 0.9066], ["O", 0.8203, 0.6925, 0.6251]]}, "structure_after_r2scan": {"lattice_angstrom": [[9.567, 5.524, 0.0], [-9.567, 5.524, 0.0], [0.0, 0.0, 47.65]], "sites_fractional": [["Ga", 0.9994, 0.5035, 0.5869], ["Ga", 0.1692, 0.8318, 0.587], ["Ga", 0.9979, 0.9982, 0.5895], ["Ga", 0.1613, 0.3307, 0.5894], ["Ga", 0.3218, 0.6567, 0.5888], ["Ga", 0.3324, 0.1662, 0.5895], ["Ga", 0.5016, 0.5079, 0.5887], ["Ga", 0.6673, 0.8343, 0.5857], ["Ga", 0.4947, 0.9965, 0.5892], ["Ga", 0.6776, 0.3409, 0.5912], ["Ga", 0.8339, 0.6678, 0.5873], ["Ga", 0.8367, 0.1686, 0.5896], ["N", 0.1647, 0.6662, 0.5732], ["N", 0.3326, 0.0014, 0.5747], ["N", 0.1642, 0.1648, 0.5763], ["N", 0.3294, 0.4947, 0.5754], ["N", 0.4948, 0.827, 0.5764], ["N", 0.5046, 0.3377, 0.5784], ["N", 0.6674, 0.6679, 0.5736], ["N", 0.8327, 0.0017, 0.5747], ["N", 0.6654, 0.1664, 0.5777], ["N", 0.8342, 0.5035, 0.5741], ["N", 0.0037, 0.8345, 0.5752], ["N", 0.9993, 0.3371, 0.5748], ["Ga", 0.1663, 0.6665, 0.5333], ["Ga", 0.3331, 0.0003, 0.5342], ["Ga", 0.1661, 0.1663, 0.5349], ["Ga", 0.3324, 0.499, 0.5345], ["Ga", 0.4986, 0.8321, 0.5346], ["Ga", 0.5012, 0.3342, 0.5356], ["Ga", 0.6667, 0.6663, 0.5334], ["Ga", 0.8339, 0.001, 0.534], ["Ga", 0.6668, 0.167, 0.5355], ["Ga", 0.8334, 0.5004, 0.5338], ["Ga", 0.0008, 0.8338, 0.5343], ["Ga", 0.0003, 0.334, 0.5342], ["N", 0.0, 0.5, 0.5209], ["N", 0.1667, 0.8333, 0.5209], ["N", 0.0, 0.0, 0.5209], ["N", 0.1667, 0.3333, 0.5209], ["N", 0.3333, 0.6667, 0.5209], ["N", 0.3333, 0.1667, 0.5209], ["N", 0.5, 0.5, 0.5209], ["N", 0.6667, 0.8333, 0.5209], ["N", 0.5, 0.0, 0.5209], ["N", 0.6667, 0.3333, 0.5209], ["N", 0.8333, 0.6667, 0.5209], ["N", 0.8333, 0.1667, 0.5209], ["Ga", 0.0, 0.5, 0.4798], ["Ga", 0.1667, 0.8333, 0.4798], ["Ga", 0.0, 0.0, 0.4798], ["Ga", 0.1667, 0.3333, 0.4798], ["Ga", 0.3333, 0.6667, 0.4798], ["Ga", 0.3333, 0.1667, 0.4798], ["Ga", 0.5, 0.5, 0.4798], ["Ga", 0.6667, 0.8333, 0.4798], ["Ga", 0.5, 0.0, 0.4798], ["Ga", 0.6667, 0.3333, 0.4798], ["Ga", 0.8333, 0.6667, 0.4798], ["Ga", 0.8333, 0.1667, 0.4798], ["N", 0.1667, 0.6667, 0.4664], ["N", 0.3333, 1.0, 0.4664], ["N", 0.1667, 0.1667, 0.4664], ["N", 0.3333, 0.5, 0.4664], ["N", 0.5, 0.8333, 0.4664], ["N", 0.5, 0.3333, 0.4664], ["N", 0.6667, 0.6667, 0.4664], ["N", 0.8333, 1.0, 0.4664], ["N", 0.6667, 0.1667, 0.4664], ["N", 0.8333, 0.5, 0.4664], ["N", 0.0, 0.8333, 0.4664], ["N", 1.0, 0.3333, 0.4664], ["Ga", 0.1667, 0.6667, 0.4253], ["Ga", 0.3333, 1.0, 0.4253], ["Ga", 0.1667, 0.1667, 0.4253], ["Ga", 0.3333, 0.5, 0.4253], ["Ga", 0.5, 0.8333, 0.4253], ["Ga", 0.5, 0.3333, 0.4253], ["Ga", 0.6667, 0.6667, 0.4253], ["Ga", 0.8333, 1.0, 0.4253], ["Ga", 0.6667, 0.1667, 0.4253], ["Ga", 0.8333, 0.5, 0.4253], ["Ga", 0.0, 0.8333, 0.4253], ["Ga", 1.0, 0.3333, 0.4253], ["N", 0.0, 0.5, 0.4119], ["N", 0.1667, 0.8333, 0.4119], ["N", 0.0, 0.0, 0.4119], ["N", 0.1667, 0.3333, 0.4119], ["N", 0.3333, 0.6667, 0.4119], ["N", 0.3333, 0.1667, 0.4119], ["N", 0.5, 0.5, 0.4119], ["N", 0.6667, 0.8333, 0.4119], ["N", 0.5, 0.0, 0.4119], ["N", 0.6667, 0.3333, 0.4119], ["N", 0.8333, 0.6667, 0.4119], ["N", 0.8333, 0.1667, 0.4119], ["Ga", 0.0, 0.5, 0.3708], ["Ga", 0.1667, 0.8333, 0.3708], ["Ga", 0.0, 0.0, 0.3708], ["Ga", 0.1667, 0.3333, 0.3708], ["Ga", 0.3333, 0.6667, 0.3708], ["Ga", 0.3333, 0.1667, 0.3708], ["Ga", 0.5, 0.5, 0.3708], ["Ga", 0.6667, 0.8333, 0.3708], ["Ga", 0.5, 0.0, 0.3708], ["Ga", 0.6667, 0.3333, 0.3708], ["Ga", 0.8333, 0.6667, 0.3708], ["Ga", 0.8333, 0.1667, 0.3708], ["N", 0.1667, 0.6667, 0.3574], ["N", 0.3333, 1.0, 0.3574], ["N", 0.1667, 0.1667, 0.3574], ["N", 0.3333, 0.5, 0.3574], ["N", 0.5, 0.8333, 0.3574], ["N", 0.5, 0.3333, 0.3574], ["N", 0.6667, 0.6667, 0.3574], ["N", 0.8333, 1.0, 0.3574], ["N", 0.6667, 0.1667, 0.3574], ["N", 0.8333, 0.5, 0.3574], ["N", 0.0, 0.8333, 0.3574], ["N", 1.0, 0.3333, 0.3574], ["H", 0.3333, 1.0, 0.336], ["H", 0.1667, 0.1667, 0.336], ["H", 0.3333, 0.5, 0.336], ["H", 0.5, 0.8333, 0.336], ["H", 0.6667, 0.6667, 0.336], ["H", 0.6667, 0.1667, 0.336], ["H", 0.8333, 0.5, 0.336], ["H", 0.0, 0.8333, 0.336], ["H", 1.0, 0.3333, 0.336], ["Ga", 0.0066, 0.5016, 0.9982], ["Ga", 0.1628, 0.8331, 0.0006], ["Ga", 0.0009, 0.999, 0.0072], ["Ga", 0.1697, 0.3356, 0.9994], ["Ga", 0.3357, 0.6681, 0.9983], ["Ga", 0.3363, 0.1626, 0.9991], ["Ga", 0.502, 0.4946, 0.9997], ["Ga", 0.6659, 0.8356, 0.0026], ["Ga", 0.4964, 0.9996, 0.9994], ["Ga", 0.6677, 0.3344, 0.9994], ["Ga", 0.8327, 0.6708, 0.9992], ["Ga", 0.8324, 0.1622, 0.9986], ["N", 0.1706, 0.6688, 0.0132], ["N", 0.3295, 0.9963, 0.0142], ["N", 0.1703, 0.1671, 0.013], ["N", 0.3374, 0.5017, 0.0126], ["N", 0.4995, 0.8361, 0.0138], ["N", 0.4993, 0.3299, 0.0141], ["N", 0.665, 0.6658, 0.0132], ["N", 0.8353, 0.001, 0.0153], ["N", 0.6681, 0.1671, 0.0124], ["N", 0.838, 0.5032, 0.0117], ["N", 0.9967, 0.8317, 0.0156], ["N", 0.9997, 0.3306, 0.0121], ["Ga", 0.1677, 0.667, 0.0539], ["Ga", 0.3329, 0.9994, 0.0544], ["Ga", 0.1695, 0.1686, 0.0547], ["Ga", 0.3346, 0.5012, 0.0537], ["Ga", 0.4987, 0.8337, 0.0543], ["Ga", 0.5, 0.3329, 0.0544], ["Ga", 0.6665, 0.666, 0.0542], ["Ga", 0.8325, 0.0007, 0.0557], ["Ga", 0.6666, 0.1667, 0.0536], ["Ga", 0.8345, 0.5004, 0.0534], ["Ga", 0.9996, 0.8316, 0.0558], ["Ga", 0.9997, 0.3331, 0.0535], ["N", 0.0, 0.5, 0.0679], ["N", 0.1667, 0.8333, 0.0679], ["N", 0.0, 0.0, 0.0679], ["N", 0.1667, 0.3333, 0.0679], ["N", 0.3333, 0.6667, 0.0679], ["N", 0.3333, 0.1667, 0.0679], ["N", 0.5, 0.5, 0.0679], ["N", 0.6667, 0.8333, 0.0679], ["N", 0.5, 0.0, 0.0679], ["N", 0.6667, 0.3333, 0.0679], ["N", 0.8333, 0.6667, 0.0679], ["N", 0.8333, 0.1667, 0.0679], ["Ga", 0.0, 0.5, 0.109], ["Ga", 0.1667, 0.8333, 0.109], ["Ga", 0.0, 0.0, 0.109], ["Ga", 0.1667, 0.3333, 0.109], ["Ga", 0.3333, 0.6667, 0.109], ["Ga", 0.3333, 0.1667, 0.109], ["Ga", 0.5, 0.5, 0.109], ["Ga", 0.6667, 0.8333, 0.109], ["Ga", 0.5, 0.0, 0.109], ["Ga", 0.6667, 0.3333, 0.109], ["Ga", 0.8333, 0.6667, 0.109], ["Ga", 0.8333, 0.1667, 0.109], ["N", 0.1667, 0.6667, 0.1224], ["N", 0.3333, 1.0, 0.1224], ["N", 0.1667, 0.1667, 0.1224], ["N", 0.3333, 0.5, 0.1224], ["N", 0.5, 0.8333, 0.1224], ["N", 0.5, 0.3333, 0.1224], ["N", 0.6667, 0.6667, 0.1224], ["N", 0.8333, 1.0, 0.1224], ["N", 0.6667, 0.1667, 0.1224], ["N", 0.8333, 0.5, 0.1224], ["N", 0.0, 0.8333, 0.1224], ["N", 1.0, 0.3333, 0.1224], ["Ga", 0.1667, 0.6667, 0.1635], ["Ga", 0.3333, 1.0, 0.1635], ["Ga", 0.1667, 0.1667, 0.1635], ["Ga", 0.3333, 0.5, 0.1635], ["Ga", 0.5, 0.8333, 0.1635], ["Ga", 0.5, 0.3333, 0.1635], ["Ga", 0.6667, 0.6667, 0.1635], ["Ga", 0.8333, 1.0, 0.1635], ["Ga", 0.6667, 0.1667, 0.1635], ["Ga", 0.8333, 0.5, 0.1635], ["Ga", 0.0, 0.8333, 0.1635], ["Ga", 1.0, 0.3333, 0.1635], ["N", 0.0, 0.5, 0.1769], ["N", 0.1667, 0.8333, 0.1769], ["N", 0.0, 0.0, 0.1769], ["N", 0.1667, 0.3333, 0.1769], ["N", 0.3333, 0.6667, 0.1769], ["N", 0.3333, 0.1667, 0.1769], ["N", 0.5, 0.5, 0.1769], ["N", 0.6667, 0.8333, 0.1769], ["N", 0.5, 0.0, 0.1769], ["N", 0.6667, 0.3333, 0.1769], ["N", 0.8333, 0.6667, 0.1769], ["N", 0.8333, 0.1667, 0.1769], ["Ga", 0.0, 0.5, 0.218], ["Ga", 0.1667, 0.8333, 0.218], ["Ga", 0.0, 0.0, 0.218], ["Ga", 0.1667, 0.3333, 0.218], ["Ga", 0.3333, 0.6667, 0.218], ["Ga", 0.3333, 0.1667, 0.218], ["Ga", 0.5, 0.5, 0.218], ["Ga", 0.6667, 0.8333, 0.218], ["Ga", 0.5, 0.0, 0.218], ["Ga", 0.6667, 0.3333, 0.218], ["Ga", 0.8333, 0.6667, 0.218], ["Ga", 0.8333, 0.1667, 0.218], ["N", 0.1667, 0.6667, 0.2315], ["N", 0.3333, 1.0, 0.2315], ["N", 0.1667, 0.1667, 0.2315], ["N", 0.3333, 0.5, 0.2315], ["N", 0.5, 0.8333, 0.2315], ["N", 0.5, 0.3333, 0.2315], ["N", 0.6667, 0.6667, 0.2315], ["N", 0.8333, 1.0, 0.2315], ["N", 0.6667, 0.1667, 0.2315], ["N", 0.8333, 0.5, 0.2315], ["N", 0.0, 0.8333, 0.2315], ["N", 1.0, 0.3333, 0.2315], ["H", 0.3333, 1.0, 0.2529], ["H", 0.1667, 0.1667, 0.2529], ["H", 0.3333, 0.5, 0.2529], ["H", 0.5, 0.8333, 0.2529], ["H", 0.6667, 0.6667, 0.2529], ["H", 0.6667, 0.1667, 0.2529], ["H", 0.8333, 0.5, 0.2529], ["H", 0.0, 0.8333, 0.2529], ["H", 1.0, 0.3333, 0.2529], ["O", 0.8563, 0.7102, 0.9612], ["O", 0.6383, 0.1298, 0.7257], ["O", 0.009, 0.3157, 0.6664], ["O", 0.9388, 0.9471, 0.6259], ["B", 0.685, 0.7808, 0.7957], ["O", 0.875, 0.1883, 0.6267], ["B", 0.3322, 0.8927, 0.6396], ["O", 0.4621, 0.783, 0.9166], ["O", 0.9684, 0.9378, 0.8268], ["O", 0.3902, 0.3178, 0.6625], ["O", 0.2927, 0.7932, 0.8639], ["O", 0.5083, 0.2292, 0.8777], ["B", 0.02, 0.8766, 0.8459], ["B", 0.5369, 0.7905, 0.733], ["O", 0.0733, 0.5166, 0.9625], ["B", 0.2057, 0.7757, 0.6796], ["O", 0.3163, 0.8921, 0.6679], ["B", 0.2053, 0.6834, 0.85], ["O", 0.7403, 0.7117, 0.8933], ["O", 0.4944, 0.5678, 0.6255], ["O", 0.2213, 0.6817, 0.9279], ["O", 0.6911, 0.8621, 0.9648], ["O", 0.827, 0.1161, 0.9615], ["Pr", 0.8221, 0.6002, 0.7591], ["B", 0.1005, 0.9825, 0.8143], ["O", 0.899, 0.9568, 0.7172], ["O", 0.4739, 0.0072, 0.9616], ["B", 0.3545, 0.7165, 0.9356], ["O", 0.4742, 0.7588, 0.7063], ["O", 0.1098, 0.3766, 0.71], ["B", 0.1035, 0.8724, 0.7134], ["B", 0.27, 0.3952, 0.8991], ["O", 0.7773, 0.2128, 0.7671], ["O", 0.0102, 0.1597, 0.7935], ["B", 0.0175, 0.0324, 0.7017], ["B", 0.7685, 0.9873, 0.9504], ["O", 0.1419, 0.781, 0.703], ["O", 0.5673, 0.3272, 0.8322], ["O", 0.0688, 0.8525, 0.7416], ["O", 0.9876, 0.6338, 0.934], ["O", 0.6876, 0.81, 0.6265], ["O", 0.6756, 0.8871, 0.735], ["O", 0.1242, 0.5487, 0.8633], ["O", 0.2474, 0.5311, 0.7447], ["O", 0.3162, 0.4063, 0.8732], ["B", 0.6126, 0.2731, 0.6743], ["B", 0.1518, 0.6464, 0.6363], ["O", 0.1677, 0.674, 0.8218], ["O", 0.1007, 0.9724, 0.6975], ["B", 0.5602, 0.3672, 0.8044], ["O", 0.4274, 0.4968, 0.7659], ["O", 0.9159, 0.3419, 0.8412], ["O", 0.5411, 0.3635, 0.9203], ["O", 0.3185, 0.1419, 0.6273], ["B", 0.3599, 0.361, 0.7761], ["Pr", 0.599, 0.6788, 0.9294], ["B", 0.6086, 0.8471, 0.8228], ["O", 0.0551, 0.1583, 0.6908], ["O", 0.7466, 0.3961, 0.6276], ["O", 0.4654, 0.7201, 0.7557], ["O", 0.1608, 0.0608, 0.792], ["B", 0.6537, 0.1277, 0.7546], ["B", 0.9978, 0.252, 0.6947], ["O", 0.4997, 0.183, 0.6593], ["O", 0.4987, 0.7208, 0.6593], ["B", 0.0955, 0.6095, 0.9415], ["B", 0.4954, 0.4163, 0.6802], ["B", 0.5629, 0.7858, 0.6843], ["B", 0.4328, 0.092, 0.9497], ["B", 0.8817, 0.334, 0.7541], ["O", 0.3324, 0.2302, 0.8493], ["O", 0.7195, 0.9216, 0.8029], ["O", 0.8596, 0.9502, 0.8775], ["B", 0.1679, 0.8586, 0.7599], ["O", 0.1311, 0.3116, 0.6277], ["O", 0.4533, 0.9572, 0.6262], ["O", 0.6508, 0.3387, 0.9613], ["O", 0.3629, 0.1515, 0.9615], ["O", 0.7483, 0.0825, 0.8857], ["B", 0.5623, 0.6951, 0.6371], ["O", 0.5691, 0.7109, 0.8145], ["O", 0.5425, 0.0385, 0.7712], ["O", 0.3546, 0.8689, 0.7977], ["O", 0.783, 0.9554, 0.923], ["O", 0.1098, 0.8245, 0.9642], ["O", 0.9988, 0.5492, 0.6265], ["B", 0.9985, 0.2635, 0.6398], ["B", 0.1214, 0.4159, 0.738], ["B", 0.3751, 0.5758, 0.7558], ["O", 0.7141, 0.2515, 0.6831], ["O", 0.4636, 0.117, 0.9203], ["O", 0.8544, 0.4232, 0.7408], ["B", 0.7433, 0.1941, 0.7062], ["O", 0.1129, 0.2236, 0.8503], ["O", 0.425, 0.3196, 0.7943], ["B", 0.5765, 0.39, 0.949], ["O", 0.6734, 0.4359, 0.7888], ["O", 0.118, 0.7661, 0.7819], ["O", 0.3069, 0.9444, 0.7547], ["O", 0.3885, 0.6846, 0.9614], ["B", 0.4044, 0.9528, 0.7742], ["O", 0.242, 0.6017, 0.6245], ["O", 0.8668, 0.5414, 0.6673], ["O", 0.5866, 0.9098, 0.8439], ["O", 0.4748, 0.5094, 0.6922], ["O", 0.7042, 0.8631, 0.6862], ["O", 0.202, 0.3236, 0.9629], ["O", 0.2247, 0.2734, 0.768], ["B", 0.0195, 0.4427, 0.8516], ["B", 0.8281, 0.8193, 0.6282], ["B", 0.2161, 0.7734, 0.8018], ["O", 0.8624, 0.1881, 0.7073], ["B", 0.9838, 0.7267, 0.9525], ["O", 0.7889, 0.6103, 0.7089], ["B", 0.124, 0.1654, 0.7846], ["O", 0.1514, 0.2908, 0.9125], ["O", 0.1469, 0.9138, 0.8326], ["O", 0.6222, 0.4056, 0.6814], ["B", 0.4693, 0.269, 0.8525], ["B", 0.8465, 0.817, 0.8807], ["O", 0.1997, 0.7979, 0.6256], ["O", 0.0173, 0.3593, 0.7565], ["Pr", 0.8859, 0.1107, 0.8341], ["O", 0.9576, 0.8058, 0.8689], ["B", 0.775, 0.5338, 0.6877], ["B", 0.8636, 0.493, 0.6409], ["Pr", 0.4955, 0.9574, 0.883], ["B", 0.2453, 0.2815, 0.8565], ["B", 0.3991, 0.2108, 0.6493], ["B", 0.763, 0.909, 0.713], ["O", 0.5441, 0.4846, 0.9616], ["O", 0.7499, 0.7393, 0.7789], ["O", 0.3429, 0.4784, 0.9226], ["O", 0.1616, 0.6481, 0.6663], ["B", 0.7982, 0.0049, 0.8957], ["Pr", 0.266, 0.4741, 0.6686], ["B", 0.2249, 0.3617, 0.9367], ["B", 0.5043, 0.2416, 0.9063], ["O", 0.8222, 0.695, 0.6254]]}, "definitions": "The barrier for holes is the channel's valence edge less the insulator's, and that for electrons is the insulator's conduction edge less the channel's. By our own rule, the glass's valence edge passes over one filled level for every 20 anions, which in oxides usually puts it 0.2 to 0.7 eV under the highest, and with nitrogen can put it further. Its conduction edge passes over up to as many empty levels that are spread over fewer than ten atoms.", "run_times": ["r²SCAN and HSE06 on the channel's crystal in our DFT code (4 atoms): 11 s on 16 vCPUs (Intel Xeon).", "melt, quench and vibrations of the glass with PET-MAD, 6 runs (125 atoms): 2,729 to 3,702 s each on 4 vCPUs (AMD EPYC).", "r²SCAN relaxation of the glass in our DFT code, 6 runs (125 atoms): 337 to 1,354 s each on 16 vCPUs (Intel Xeon).", "levels of the glass in our DFT code, once with HSE06 and twice with dielectric-dependent PBE0, 6 runs (125 atoms): 328 to 942 s each on 16 vCPUs (Intel Xeon).", "melt and quench of the insulator on the channel with PET-MAD, 10 runs (307 atoms): 874 to 2,074 s each on 16 vCPUs (AMD EPYC, Intel Xeon).", "r²SCAN relaxation of the stack in our DFT code, 10 runs (397 atoms): 694 to 1,571 s each on 16 vCPUs (Intel Xeon)."]}